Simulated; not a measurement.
{"formula": "Ta2Al", "space_group": "P4_2/mnm", "property": "relaxed structure and ground state", "method": {"name": "optB88-vdW", "program": "VASP 6.6.1", "in_general": "The crystal is relaxed with density functional theory in VASP, a plane-wave PAW code, using optB88-vdW, a nonlocal van der Waals functional, with spin. DFT starts from a learned potential's guess (PET-MAD or PET-OMat) where that lies near the starting structure, and from the starting structure too where the guess goes far. A few collinear magnetic orders are tried wherever a moment survives, and the relaxation keeps the starting symmetry unless such an order lowers it. All this is at 0 K, for perfectly ordered crystals, without zero-point energy, spin–orbit coupling or a Hubbard U. VASP gives the energies, forces and stresses, and our own optimiser moves the atoms and the cell, with the stress corrected for the finite cutoff."}, "values": {"volume_Å3_per_atom": 17.08, "density_g_per_cm3": 12.61, "formation_energy_eV_per_atom": -0.234, "band_gap_eV": 0.0, "magnetic_order": "none"}, "structure": {"cell": {"a": 9.918, "c": 5.208}, "sites": [["Ta", "4f", 0.3978, 0.3978, 0], ["Ta", "8i", 0.1293, 0.4642, 0], ["Ta", "8j", 0.1816, 0.1816, 0.2517], ["Al", "2a", 0, 0, 0], ["Al", "8i", 0.0665, 0.7373, 0]], "relaxed_in": "optB88-vdW", "starting_structure": "a calculated one from the Materials Project", "before_relaxation": {"space_group": "P4_2/mnm", "cell": {"a": 9.905, "c": 5.195}, "sites": [["Ta", "4f", 0.398, 0.398, 0], ["Ta", "8i", 0.1292, 0.4642, 0], ["Ta", "8j", 0.1814, 0.1814, 0.2518], ["Al", "2a", 0, 0, 0], ["Al", "8i", 0.0664, 0.7376, 0]]}}, "notes_on_the_results": {"notes": ["Relaxed Ta₂Al: space group P4_2/mnm, 30 atoms in the primitive cell, 17.08 Å³ per atom, 12.61 g/cm³", "Neighbours: Ta1 has 9 Ta at 2.74 to 3.30 Å and 6 Al (2 at 2.97 and 4 at 3.07 Å). Ta2 has 10 Ta (2 at 2.66 to 2.74 and 8 at 3.14 to 3.21 Å) and 4 Al (1 at 2.78, 1 at 2.79 and 2 at 2.83 Å). Ta3 has 9 Ta (2 at 2.59 to 2.62 and 7 at 3.14 to 3.30 Å) and 5 Al (3 at 2.87 and 2 at 2.90 Å). Al1 has 4 Al at 2.69 Å and 8 Ta (4 at 2.87 and 4 at 2.97 Å) [icosahedron]. Al2 has 2 Al at 2.69 and 2.75 Å and 10 Ta at 2.78 to 3.07 Å [icosahedron].", "Formation energy: −0.234 eV per atom, from bcc Ta (space group Im-3m) and fcc Al (space group Fm-3m).", "Magnetism: no moments. No lower state came from starting with parallel spins.", "Band gap (optB88-vdW): none, so it is a metal. The density of states at the Fermi level, averaged over about 0.1 eV, is 0.58 per eV per atom."]}, "run_times": {"this_calculation": ["The learned potential PET-MAD, first guess at the structure, which DFT may not use (30 atoms): 12 s on 4 vCPUs (Intel Xeon).", "VASP, optB88-vdW single point, 4 runs (30 atoms): from 2.0 min (54 k-points, light settings) to 3.5 min (54 k-points, spin-polarised, light settings) on 32 vCPUs, summing to 11 min.", "The learned potential PET-OMat, finite-difference Hessian to precondition DFT's relaxation (30 atoms): 14 s on 4 vCPUs (AMD EPYC).", "VASP, optB88-vdW relaxation (30 atoms, 54 k-points, 4 steps): 9.5 min on 32 vCPUs (Intel Xeon).", "VASP, optB88-vdW single point with band energies (30 atoms, 80 k-points, bands at 54 k-points): 15 min on 32 vCPUs (AMD EPYC).", "Together these used 19 vCPU-hours."]}}